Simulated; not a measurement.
{"formula": "RbBaPSe4", "space_group": "P2_1/m", "property": "band gap", "method": {"name": "HSE06, without phonons or spin–orbit coupling, but for the values that name the coupling", "program": "dft", "known_error": "In our tests on 150 semiconductors to which it gave 1 to 4 eV, HSE06 missed the measured gap by 0.3 eV on average, and was up to about 1 eV too narrow in ionic ones."}, "notes": ["Coordinates of k are in the reciprocal axes of the conventional cell."], "values": {"band_gap_eV": 2.33, "gap_type": "direct", "valence_top_at": "zone-boundary point k = (0.5, 0, 0)", "conduction_bottom_at": "zone-boundary point k = (0.5, 0, 0)", "least_direct_gap_eV": 2.33, "band_gap_with_spin_orbit_eV": 2.32}, "structure": {"cell": {"a": 6.842, "b": 7.059, "c": 9.599, "beta": 108.51}, "sites": [["Rb", "2e", 0.1869, 0.25, 0.415], ["Ba", "2e", 0.2834, 0.25, 0.9645], ["P", "2e", 0.6769, 0.25, 0.7848], ["Se", "2e", 0.8294, 0.25, 0.0287], ["Se", "2e", 0.898, 0.25, 0.6627], ["Se", "4f", 0.4783, 0.5019, 0.7328]], "relaxed_in": "r²SCAN+rVV10", "starting_structure": "a calculated one from the Open Quantum Materials Database"}, "ground_state": {"method": "r²SCAN+rVV10", "program": "dft", "energy_above_hull_meV_per_atom": 0, "band_gap_eV": 1.72, "magnetic_order": "none"}, "notes_on_the_results": {"notes": ["The gap with spin–orbit coupling is HSE06's, less the 0.01 eV that the coupling takes from the gap in r²SCAN on this structure."]}, "run_times": {"this_property": ["HSE06 single point with band energies (14 atoms, 24 k-points, bands at 2 k-points): 26 s on 16 vCPUs (Intel Xeon).", "r²SCAN single point, 2 runs (14 atoms): 21 s (24 k-points) and 37 s (90 k-points) on 4 vCPUs (Intel Xeon).", "r²SCAN single point with band energies (14 atoms, 24 k-points, bands at 76 k-points): 18 s on 16 vCPUs (Intel Xeon).", "r²SCAN single point with band energies (14 atoms, 24 k-points, bands at 18 k-points): 33 s on 4 vCPUs (Intel Xeon).", "r²SCAN+SOC single point with band energies (14 atoms, 24 k-points, with a search for the band edges over many further k-points): 26 s on 16 vCPUs (Intel Xeon).", "Together these used 25 vCPU-minutes.", "Of these, the runs added for a study of the band edges with spin–orbit coupling (methods run: r²SCAN, r²SCAN+SOC) used 18 vCPU-minutes.", "A calculation may also rest on runs that weren't added for it."]}}